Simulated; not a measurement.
{"formula": "Rb3SF", "space_group": "P4/mbm", "property": "electric field gradients and quadrupole couplings", "method": {"name": "r²SCAN+rVV10", "program": "dft", "known_error": "In our tests on 74 crystals, 83 quadrupole couplings of various elements lay typically 10% from the measured ones, and within 25% four times in five, though small ones can be far off."}, "notes": ["The gradients are for atoms at rest. Vzz is the tensor's principal value of largest size. A coupling is the size of eQVzz/h, for the isotope's tabulated quadrupole moment Q (Stone, IAEA, INDC(NDS)-0833, 2021). A site's number counts its element's sites in the structure's order.", "The remaining notes are on the crystal's structure and ground state.", "The gap in r²SCAN+rVV10 is typically 20 to 30% too narrow, by our tests."], "caution": "Some of these results are doubtful; see the notes after them.", "values": {"sites": {"Rb1": {"Vzz_1e21_V_per_m2": -5.14, "asymmetry": 0.0, "Vzz_axis": "along c (towards a neighbouring F)", "isotope": "87Rb", "quadrupole_coupling_size_MHz": 16.6, "highest_NQR_line_MHz": 8.29}, "Rb2": {"Vzz_1e21_V_per_m2": 4.71, "asymmetry": 0.83, "Vzz_axis": "at right angles to c", "isotope": "87Rb", "quadrupole_coupling_size_MHz": 15.2, "highest_NQR_line_MHz": 8.43}, "S": {"Vzz_1e21_V_per_m2": 2.14, "asymmetry": 0.39, "isotope": "33S", "quadrupole_coupling_size_MHz": 3.58, "highest_NQR_line_MHz": 1.84}, "F": {"Vzz_1e21_V_per_m2": -0.25, "asymmetry": 0.0}}}, "structure": {"cell": {"a": 7.392, "c": 5.342}, "sites": [["Rb", "2a", 0, 0, 0], ["Rb", "4h", 0.1926, 0.6926, 0.5], ["S", "2d", 0, 0.5, 0], ["F", "2b", 0, 0, 0.5]], "relaxed_in": "r²SCAN+rVV10", "starting_structure": "a calculated one from the Alexandria database"}, "ground_state": {"method": "r²SCAN+rVV10", "program": "dft", "energy_above_hull_meV_per_atom": 18, "magnetic_order": "none"}, "notes_on_the_results": {"notes": ["Where the asymmetry is near 1, Vzz's sign and axis say little."]}, "run_times": {"this_property": ["r²SCAN+rVV10 single point with electric field gradients (10 atoms, 175 k-points): 16 s on 4 vCPUs (Intel Xeon)."]}}